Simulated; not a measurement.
{"formula": "BaPd2Sb2", "space_group": "I4/mmm", "property": "plasma frequency and Fermi velocity", "method": {"name": "r²SCAN+rVV10", "program": "The DFT code and BoltzTraP2 26.3.1", "known_error": "In our tests on 28 metals, its plasma frequencies missed the measured ones by 13% in the median and were mostly too high, most of all in the magnets Fe and FeSn, at 1.7 and 2.6 times the measured."}, "notes": ["BoltzTraP2 interpolated the bands from 153 irreducible k-points. The sums over the Fermi surface are at 300 K, without spin–orbit coupling. The plasma frequency is Drude's, unscreened. All electrons are taken to have one mean free path λ, which isn't calculated. Correlations that make electrons heavier are left out."], "caution": "The crystal's structure or ground state is in some doubt; see the notes after the results.", "structure": {"cell": {"a": 4.715, "c": 11.056}, "sites": [["Ba", "2a", 0, 0, 0], ["Pd", "4d", 0, 0.5, 0.25], ["Sb", "4e", 0, 0, 0.3653]], "relaxed_in": "r²SCAN+rVV10", "starting_structure": "a calculated one from the Materials Project"}, "values": {"plasma_frequency_eV": 4.99, "rms_fermi_velocity_1e5_m_per_s": 7.8, "resistivity_times_mean_free_path_1e-16_ohm_m2": 15.8, "lowest_plasma_frequency_eV": 4.54, "highest_plasma_frequency_eV": 5.79, "resistivity_times_mean_free_path_along_best_axis_1e-16_ohm_m2": 13.0, "resistivity_times_mean_free_path_along_worst_axis_1e-16_ohm_m2": 17.8}, "ground_state": {"method": "r²SCAN+rVV10", "program": "dft", "energy_above_hull_meV_per_atom": 12, "magnetic_order": "none"}, "notes_on_the_results": {"notes": ["The plasma frequency is 4.54 eV in the ab plane and 5.79 along c, with a root mean square of 4.99.", "The resistivity times λ is 17.8 × 10⁻¹⁶ Ω m² in the ab plane and 13.0 along c, with a harmonic mean of 15.8.", "The remaining notes are on the crystal's structure and ground state.", "The crystal lies 12 meV per atom above another structure of this formula, one from the Materials Project in space group P4/nmm."]}, "run_times": {"this_property": ["r²SCAN+rVV10 single point with band energies, 2 runs (5 atoms, 400 k-points): 9 s (bands at 66 k-points) and 15 s (bands at 153 k-points) on 4 vCPUs (AMD EPYC).", "r²SCAN+rVV10 single point with band energies (5 atoms, 400 k-points, bands at 320 k-points): 7 s on 16 vCPUs (AMD EPYC).", "BoltzTraP2, band interpolation and Boltzmann transport, 2 runs (5 atoms, 3 bands): 7 s (153 irreducible k-points) and 8 s (66 irreducible k-points) on 4 vCPUs (AMD EPYC).", "Together these used 4.5 vCPU-minutes."]}}